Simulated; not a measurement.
{"formula": "TiTaS4", "space_group": "C2/m", "property": "one free layer's structure and bands, and the energy to peel it off the crystal", "method": {"name": "r²SCAN+rVV10", "program": "dft", "known_error": "In our tests its exfoliation energies lay within the wide scatter of measurements for three crystals and 35% under the one measurement for a fourth, and of gapless layers only graphene has been compared, whose work function it put 0.3 eV too low."}, "notes": ["The layer's values leave out spin–orbit coupling.", "The shortest contact between the crystal's layers is S–S.", "The layer was relaxed with about 14 Å of vacuum between its images, keeping its symmetry, and wasn't tested for distortions or unstable vibrations. Its cell is converged to about 0.3% by its stress, with any steps made between relaxations in fixed cells.", "The space group and the ground state are the bulk crystal's, as are the sizes of the errors in the later notes, though their warnings about the method hold for the layer too."], "structure": {"free_layer": {"layer_group_in_its_standard_setting": "p2/m11", "cell": {"a": 3.383, "b": 5.869, "gamma": 90.0}, "columns": ["element", "x", "y", "height_Å"], "atoms": [["Ti", 0.0, 0.0, 0.0], ["Ta", 0.5, 0.5, 0.0], ["S", 0.0, 0.6696, -1.483], ["S", 0.5, 0.1649, -1.451], ["S", 0.5, 0.8351, 1.451], ["S", 0.0, 0.3304, 1.483]], "relaxed_in": "r²SCAN+rVV10"}, "bulk_crystal": {"cell": {"a": 13.116, "b": 3.383, "c": 5.869, "beta": 116.69}, "sites": [["Ti", "2a", 0, 0, 0], ["Ta", "2d", 0, 0.5, 0.5], ["S", "4i", 0.1264, 0, 0.4573], ["S", "4i", 0.376, 0, 0.0407]], "relaxed_in": "r²SCAN+rVV10", "starting_structure": "a calculated one from the Alexandria database"}}, "values": {"exfoliation_energy_meV_per_Å2": 22.3, "exfoliation_energy_meV_per_atom": 74, "layer_band_gap_eV": 0.0, "layer_states_at_fermi_level_per_eV_per_atom": 0.36, "layer_work_function_eV": 5.44, "layer_magnetic_order": "none", "layer_thickness_between_outermost_nuclei_Å": 2.97, "layer_strain_when_freed_percent": 0.0, "layer_spacing_in_the_crystal_Å": 5.86, "shortest_contact_between_layers_Å": 3.49}, "ground_state": {"method": "r²SCAN+rVV10", "program": "dft", "energy_above_hull_meV_per_atom": 1, "magnetic_order": "none"}, "run_times": {"this_property": ["r²SCAN+rVV10 single point, 11 runs (6 atoms): from 12 s (160 k-points, spin-polarised, cell with vacuum) to 42 s (1,920 k-points) on 16 vCPUs, summing to 4.0 min.", "r²SCAN+rVV10 single point, 2 runs (6 atoms, 160 k-points, cell with vacuum): 16 to 30 s each on 4 vCPUs (AMD EPYC).", "r²SCAN+rVV10 relaxation in a fixed cell, 3 runs (6 atoms, 160 k-points, cell with vacuum): from 9 s (4 steps) to 12 s (3 steps) on 16 vCPUs (AMD EPYC), summing to 31 s.", "r²SCAN+rVV10 single point with band energies (6 atoms, 160 k-points, bands at 211 k-points, cell with vacuum): 11 s on 16 vCPUs (AMD EPYC).", "Together these used 79 vCPU-minutes."]}}